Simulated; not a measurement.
{"formula": "VNi4Ru", "space_group": "Cmcm", "property": "relaxed structure and formation energy", "method": {"name": "r²SCAN", "program": "dft", "known_error": "On alloys and other crystals with few anions or none in our tests, it missed measured formation enthalpies by 0.05 eV per atom and volumes by 1.5% on average. Its competing phases and elements may have used any of our builds. Put on one zero, their energies agreed within 0.13 meV per atom in nine of ten, but about one magnetic run in fifty ended in another state."}, "notes": ["A learned potential took the relaxation's first steps, and DFT finished it. No distortion of lower symmetry was looked for, except any that an order of spins or orbitals brings, so the crystal may be unstable against one.", "The hull is built from a list of measured and predicted phases of these elements, in the same method. Most of those were relaxed by a learned potential and then loosely by DFT, which in a few left the potential's cell as it was.", "In our tests the cohesive energies of 22 transition metals missed by 0.4 eV per atom on average, and a compound carries its elements' errors in proportion.", "The states at the Fermi level are averaged over about 0.1 eV.", "A label such as Ni1 counts that element's sites, in the structure's order.", "The formation energy is relative to bcc V, ferromagnetic fcc Ni and hcp Ru.", "Our list of phases has no other structure of this formula, so none was compared."], "values": {"formation_energy_eV_per_atom": -0.086, "energy_above_hull_meV_per_atom": 63, "cohesive_energy_eV_per_atom": 5.02, "band_gap_eV": 0.0, "states_at_fermi_level_per_eV_per_atom": 0.57, "unenhanced_sommerfeld_coefficient_mJ_per_K2_per_mol_of_atoms": 1.35, "density_g_per_cm3": 9.49, "volume_Å3_per_atom": 11.28, "magnetic_order": "none", "dimensions_of_bonding": 3, "is_polar": false, "nearest_neighbours_Å": {"Ni–Ni": 2.31, "V–Ru": 2.43}, "neighbours": {"V": "2 Ru at 2.43 Å and 12 Ni at 2.60 to 2.64 Å", "Ni1": "5 Ni (3 at 2.31, 1 at 2.41 and 1 at 2.44 Å), 3 V (1 at 2.60 and 2 at 2.61 Å) and 3 Ru at 2.62 Å", "Ni2": "5 Ni (1 at 2.31, 2 at 2.32 and 2 at 2.43 Å), 3 Ru at 2.61 Å and 3 V (2 at 2.62 and 1 at 2.64 Å)", "Ru": "2 V at 2.43 Å and 12 Ni (6 at 2.61 and 6 at 2.62 Å)"}, "shortest_distances_of_other_pairs_Å": {"V–V": 3.98}, "lowest_mixture_of_other_formulas": [{"formula": "VNi3", "space_group": "I4/mmm", "share_of_atoms": 0.667, "formation_energy_eV_per_atom": -0.223, "structure_is_from": "the Materials Project"}, {"formula": "Ni", "share_of_atoms": 0.167}, {"formula": "Ru", "share_of_atoms": 0.167}], "energy_above_that_mixture_meV_per_atom": 63}, "structure": {"cell": {"a": 4.856, "b": 13.905, "c": 4.008}, "sites": [["V", "4c", 0, 0.1238, 0.25], ["Ni", "8g", 0.2485, 0.4586, 0.25], ["Ni", "8g", 0.2501, 0.7921, 0.25], ["Ru", "4c", 0, 0.6259, 0.25]], "relaxed_in": "r²SCAN", "before_relaxation": {"source": "a calculated one from the Alexandria database", "space_group": "Cmcm", "cell": {"a": 4.924, "b": 14.045, "c": 4.053}, "sites": [["V", "4c", 0, 0.1234, 0.25], ["Ni", "8g", 0.2486, 0.4586, 0.25], ["Ni", "8g", 0.2499, 0.7921, 0.25], ["Ru", "4c", 0, 0.6263, 0.25]]}}, "notes_on_the_results": {"notes": ["No lower state came from starting with parallel or opposed spins. The first, coarse run had moments, which died in the relaxation."]}, "run_times": {"relaxation_and_ground_state": ["The learned potential PET-OMat, first guess at the structure, which DFT may not use (12 atoms): 9 s on 4 vCPUs (AMD EPYC).", "r²SCAN single point, 3 runs (12 atoms): from 12 s (336 k-points, light settings) to 27 s (660 k-points) on 4 vCPUs (AMD EPYC), summing to 59 s.", "r²SCAN single point, 8 runs (12 atoms, 336 k-points, spin-polarised, light settings): 12 to 14 s each on 16 vCPUs (AMD EPYC), summing to 1.7 min.", "r²SCAN relaxation, 2 runs (12 atoms, 280 k-points, spin-polarised, 5 steps): 19 to 20 s each on 16 vCPUs (AMD EPYC).", "r²SCAN single point with band energies (12 atoms, 336 k-points, bands at 261 k-points): 18 s on 16 vCPUs (AMD EPYC).", "Together these used 47 vCPU-minutes."]}}